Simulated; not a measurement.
{"material": "amorphous Si₃₉N₃₆C₂₅ at 3.017 g/cm³", "family": "covalent amorphous films", "design": {"base": "Si", "second": "C", "second_percent": 25, "third": "N", "third_percent": 36, "fourth": null, "fourth_percent": 0, "packing": 102}, "nominal_atomic_percent": {"C": 25.0, "N": 36.0, "Si": 39.0}, "method": "One cell of this glass, which learned potentials quenched from the melt and DFT then relaxed. One cell's values scatter about the glass's. Springs hindered gas molecules from forming while it was hot, and where there is Si they also hinder any O from bonding to C or H. The density is an input. So fast a quench leaves far more dangling bonds than a real film has, and the composition may really crystallise or unmix. VASP then calculated the cells in r²SCAN+rVV10 at one k-point, without spin. A cell counts as relaxed if no force is over 0.15 eV/Å. A learned potential proposes how the ions follow a strain or a field, and directions in which it slides are pinned. That can leave one cell's modulus a fifth too high. The moduli are Voigt's averages, an upper bound. Neighbours are counted within 0.4 Å of the sum of their covalent radii but not across four-membered rings, and their means are over the atoms other than hydrogen. The mean bond length averages each kind of bond's median, and leaves out bonds to hydrogen. The formation energy is from the elements' crystals and molecules, whose runs had their own cutoff and k-meshes, with no correction. The electrons' responses are plain r²SCAN's. The spectrum is of independent electrons on a finer mesh, with the empty bands raised by HSE06's shift. The index is at 633 nm, from ε∞ in a finite field, with that spectrum's dispersion. A defect's absorption can pull a cell's index below √ε∞.", "check_against_measurements": {"summary": "Against measurements on deposited films, at their measured densities, this method's mean error, and its root-mean-square error in a change, were: Young's modulus 15% high and 31% (9 cases, and 4 with no value); index 31% high and 76% (10 cases, and 7 with no value); dielectric constant κ 4% low and 23% (13 cases, and 1 with no value). Over amorphous materials of all sorts, they were 1% high and 2% for 50 bond lengths, and 1% high and 13% for 53 coordination numbers. The index did no better than predicting no change. No formation energy or thermal conductivity was compared.", "properties": {"Young's modulus": {"bar": "missed, with an error in a change of 31%, against a bar of 22% and 143% for predicting no change", "least_change_taken_as_resolved": "37%"}, "dielectric constant κ": {"bar": "missed, with an error in a change of 23%, against a bar of 15% and 40% for predicting no change", "least_change_taken_as_resolved": "27%"}, "mean bond length": {"bar": "missed, with an error in a change of 2.7% among films, against a bar of 2% and 22% for predicting no change", "least_change_taken_as_resolved": "4%"}, "mean coordination number": {"bar": "missed, with an error in a change of 13% (15% among films), against a bar of 10% and 69% for predicting no change", "least_change_taken_as_resolved": "17%"}}, "failed": {"refractive index": "an error in a change of 76%, against a bar of 3.5% and 18% for predicting no change"}}, "atoms_in_the_cell": {"C": 25, "N": 36, "Si": 39}, "density_g_per_cm3": 3.017, "youngs_modulus_gpa": 278.38, "mean_coordination": 3.54, "mean_bond_length_angstrom": 1.757, "formation_energy_ev_per_atom": -0.462, "pressure_gpa": 3.185, "static_dielectric_constant": 11.473, "refractive_index": 2.264, "bulk_modulus_gpa": 187.172, "shear_modulus_gpa": 111.164, "electronic_dielectric_constant": 6.467, "hse06_gap_between_levels_at_gamma_ev": 1.371, "failures": [], "structure_from_the_learned_potential": {"cubic_cell_side_angstrom": 10.15, "positions_angstrom": {"C": [[4.928, 5.082, 7.329], [6.073, 2.891, 7.686], [8.634, 3.561, 4.253], [8.055, 3.811, 5.487], [5.946, 0.161, 9.499], [3.598, 5.131, 5.332], [0.631, 8.389, 2.839], [4.873, 2.245, 7.108], [10.057, 9.77, 5.459], [1.532, 8.315, 1.756], [2.508, 5.204, 3.183], [5.944, 4.378, 7.919], [2.147, 7.045, 1.731], [4.089, 4.392, 6.391], [0.738, 8.689, 6.159], [5.27, 9.735, 8.447], [9.795, 4.308, 3.667], [4.503, 6.497, 7.43], [6.661, 9.229, 3.302], [1.679, 3.567, 0.972], [2.54, 4.743, 4.525], [3.914, 2.996, 6.502], [0.721, 7.067, 3.566], [1.728, 6.275, 2.789], [7.949, 9.22, 2.864]], "N": [[6.285, 9.663, 0.586], [8.825, 4.42, 8.305], [4.053, 2.57, 2.521], [7.351, 9.056, 6.082], [8.425, 7.855, 0.251], [0.461, 5.058, 6.374], [2.41, 0.832, 0.833], [1.191, 9.454, 9.215], [2.54, 2.9, 8.719], [2.668, 0.616, 7.143], [2.333, 0.668, 3.955], [7.101, 1.348, 4.932], [5.216, 7.19, 2.064], [7.275, 2.008, 2.232], [6.079, 6.735, 4.868], [5.684, 3.025, 0.402], [9.73, 5.402, 0.694], [3.395, 7.948, 4.646], [5.822, 4.605, 2.441], [4.136, 9.845, 2.633], [0.19, 1.818, 9.103], [8.447, 1.617, 7.205], [7.312, 6.934, 7.805], [7.018, 5.578, 0.126], [3.981, 5.133, 0.458], [4.776, 10.04, 5.468], [9.889, 6.919, 8.272], [1.052, 2.483, 5.819], [3.747, 8.239, 0.057], [2.957, 8.246, 7.719], [9.76, 1.199, 3.471], [1.863, 5.623, 8.867], [9.025, 0.426, 0.674], [8.852, 9.475, 8.265], [7.964, 6.359, 2.748], [8.789, 6.544, 5.606]], "Si": [[3.604, 9.634, 4.277], [0.18, 5.6, 9.218], [2.628, 4.351, 9.651], [5.77, 2.861, 2.148], [8.523, 2.105, 0.957], [0.849, 1.114, 4.761], [8.533, 7.869, 8.682], [8.298, 6.328, 1.049], [1.802, 7.601, 5.1], [1.699, 2.097, 10.008], [3.795, 6.858, 1.074], [8.856, 2.578, 8.599], [3.141, 3.984, 2.04], [3.143, 1.062, 2.409], [6.393, 9.923, 4.951], [10.125, 3.952, 1.694], [6.237, 6.196, 3.133], [2.591, 6.587, 7.49], [0.983, 4.062, 5.086], [2.282, 9.282, 0.389], [5.426, 8.964, 1.978], [7.252, 2.42, 6.282], [8.952, 4.885, 6.536], [7.276, 7.335, 6.053], [6.41, 2.042, 9.37], [9.284, 6.123, 3.884], [7.241, 5.38, 8.599], [1.767, 9.368, 7.571], [9.593, 9.579, 3.608], [4.413, 8.112, 8.573], [4.429, 6.777, 5.457], [0.292, 6.87, 6.617], [7.944, 9.312, 1.046], [8.182, 1.902, 3.69], [9.887, 0.151, 9.377], [5.679, 4.709, 0.68], [4.428, 0.478, 7.062], [8.651, 10.089, 6.679], [2.336, 2.29, 7.023]]}}, "structure_relaxed_by_dft": {"cubic_cell_side_angstrom": 10.15, "positions_angstrom": {"C": [[4.892, 5.059, 7.309], [6.021, 2.856, 7.558], [8.648, 3.564, 4.276], [8.085, 3.809, 5.496], [5.918, 0.212, 9.485], [3.519, 5.156, 5.338], [0.757, 8.443, 3.015], [4.801, 2.252, 7.027], [10.058, 9.763, 5.516], [1.601, 8.323, 1.811], [2.511, 5.223, 3.167], [5.937, 4.341, 7.849], [2.101, 7.044, 1.712], [4.029, 4.407, 6.384], [0.758, 8.658, 6.165], [5.29, 9.739, 8.432], [9.808, 4.315, 3.697], [4.466, 6.467, 7.457], [6.669, 9.228, 3.267], [1.732, 3.538, 1.025], [2.516, 4.701, 4.489], [3.832, 3.005, 6.476], [0.639, 6.962, 3.54], [1.679, 6.234, 2.77], [7.959, 9.196, 2.865]], "N": [[6.294, 9.678, 0.575], [8.825, 4.415, 8.35], [4.122, 2.559, 2.465], [7.372, 9.057, 6.063], [8.446, 7.86, 0.264], [0.449, 5.079, 6.38], [2.441, 0.821, 0.82], [1.212, 9.373, 9.237], [2.508, 2.921, 8.741], [2.634, 0.622, 7.128], [2.366, 0.714, 3.965], [7.079, 1.36, 4.896], [5.176, 7.186, 2.088], [7.355, 2.034, 2.197], [6.017, 6.753, 4.863], [5.779, 3.034, 0.342], [9.708, 5.371, 0.731], [3.338, 7.988, 4.637], [5.808, 4.597, 2.405], [4.163, 9.874, 2.635], [0.24, 1.735, 9.032], [8.488, 1.615, 7.205], [7.286, 6.952, 7.792], [6.988, 5.649, 0.084], [3.991, 5.13, 0.464], [4.8, 10.0, 5.486], [9.855, 6.857, 8.27], [1.008, 2.496, 5.85], [3.791, 8.234, 0.075], [3.005, 8.26, 7.737], [9.761, 1.187, 3.54], [1.818, 5.613, 8.973], [9.068, 0.448, 0.691], [8.886, 9.444, 8.276], [7.915, 6.339, 2.743], [8.713, 6.508, 5.559]], "Si": [[3.644, 9.675, 4.277], [0.09, 5.511, 9.218], [2.616, 4.342, 9.695], [5.836, 2.844, 2.072], [8.729, 2.213, 1.02], [0.867, 1.126, 4.806], [8.541, 7.848, 8.681], [8.284, 6.322, 1.048], [1.65, 7.976, 4.694], [1.675, 2.079, 10.015], [3.783, 6.841, 1.088], [8.746, 2.517, 8.816], [3.226, 4.001, 2.045], [3.168, 1.088, 2.393], [6.412, 9.924, 4.943], [0.037, 3.945, 1.766], [6.197, 6.175, 3.135], [2.566, 6.593, 7.621], [0.97, 4.073, 5.098], [2.317, 9.271, 0.405], [5.411, 8.96, 1.928], [7.302, 2.393, 6.279], [8.924, 4.954, 6.561], [7.258, 7.332, 6.041], [6.442, 2.029, 9.238], [9.221, 6.086, 3.888], [7.218, 5.366, 8.553], [1.796, 9.352, 7.583], [9.579, 9.583, 3.67], [4.464, 8.108, 8.571], [4.353, 6.798, 5.455], [0.491, 6.84, 6.688], [7.962, 9.343, 1.033], [8.193, 1.917, 3.682], [9.921, 0.116, 9.393], [5.703, 4.704, 0.621], [4.398, 0.477, 7.054], [8.652, 10.112, 6.721], [2.278, 2.306, 7.065]]}}, "run_times": ["melt and quenches on learned NEPs in LAMMPS, and an anneal on PET-MAD-S 1.6, 6 runs (100 atoms): 4,977 to 6,386 s each on 4 vCPUs (AMD EPYC).", "r²SCAN+rVV10 relaxation in VASP, 6 runs (100 atoms): 270 to 1,235 s each on 16 vCPUs (AMD EPYC).", "r²SCAN response to a field in VASP, 4 runs (100 atoms): 714 to 2,100 s each on 16 vCPUs (AMD EPYC, Intel Xeon).", "r²SCAN+rVV10 force constants in VASP, 3 runs (100 atoms): 500 to 852 s each on 16 vCPUs (AMD EPYC).", "r²SCAN+rVV10 elastic constants in VASP, 6 runs (100 atoms): 729 to 1,078 s each on 16 vCPUs (AMD EPYC).", "HSE06 levels in VASP, 4 runs (100 atoms): 91 to 131 s each on 16 vCPUs (AMD EPYC).", "r²SCAN optical spectrum in VASP, 4 runs (100 atoms): 258 to 510 s each on 16 vCPUs (AMD EPYC).", "r²SCAN+rVV10 force constants in VASP, with no result: 370 s on 16 vCPUs (AMD EPYC)."]}